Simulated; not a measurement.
{"material": "amorphous SiO₂", "defect": "Re in place of Si", "method": "These results are calculated by density functional theory, in the hybrid HSE06 unless a key names another functional. The film is modelled by 6 periodic cells, with no surface, which were chosen from 12 for a low energy, a wide gap and few dangling bonds. First the learned potential PET-MAD-S 1.6 quenched them from the melt at about 80 K/ps, with springs to keep hot anions from pairing. r²SCAN then aged each by keeping whichever of over 100 local disturbances lowered it, and r²SCAN+rVV10 relaxed it to zero stress. Plain r²SCAN then relaxed its atoms once more. Each site is a random Si atom of a cell. The film only relaxes about the defect, and isn't melted or annealed with it, so an impurity that was there during growth may be bonded otherwise. Our plane-wave PAW DFT code relaxed each charge at fixed volume and spin, first in r²SCAN (500 eV) from distorted starts and from the neighbouring charges' structures, and then in HSE06 (450 eV) from the best of those, at the k-point (¼, ¼, ¼), with Γ too for the band edges. Spin–orbit coupling and zero-point motion are left out. Charged cells have Kumagai and Oba's correction, and vertical levels that of Gake et al., both in our own code, with the film's dielectric constants from perturbation theory in r²SCAN, at Γ in one to three of its cells.", "known_error": "In our tests, mostly on vacancies, H and main-group guests in oxides and nitrides, a site's thermodynamic level in HSE06 moved by 0.05 eV in VASP at the same structures (root mean square), by 0.2 in a cell four times as large, and by 0.2 with 60% more starts, which moved a mean of six sites by 0.1. Most hardly moved, and a few by 1 eV or more. Those starts moved HSE06's vertical levels by 0.4 eV, and formation energies in both HSE06 and r²SCAN by 0.2, apart from two sites in Si₃N₄. Where we compared them, HSE06's gaps of such cells lay from about 1.5 eV under measured ones (SiO₂ and AlN) to about 1 over (Nb₂O₅), so whether a level near an edge is in a real film's gap isn't settled.", "check_against_measurements": "In HSE06, eleven vertical levels in amorphous oxides were 0.9 eV from measured absorption, photoemission and detrapping energies (root mean square), which misses our bar of 0.6, though an absorption also has the attraction that these leave out. The error in a change was 1.2 eV, against 2.1 for predicting none. HSE06's thermodynamic levels in two silicate glasses failed against redox potentials in melts: under 80% of pairs were in order, and changes were worse than predicting none. A melt compensates each charge and these cells don't, and the errors follow the defect's charge, by about 1 eV for each unit.", "warnings": ["Some of these results are doubtful; see the notes after them."], "definitions": "A level is the Fermi level at which two relaxed charges are equal in energy, whatever barrier lies between them. A vertical level keeps the atoms of its first charge, and has no attraction between electron and hole. Each method's edges are its own highest filled and lowest empty levels of the same cell with nothing added. They can be tail states, and they and the film's own traps can lie on the miscoordinated atoms that a fast quench leaves. U is the level at which a charge gains an electron less that at which it loses one. It is given only at sites where every carrier is on or beside the defect, and the spin on the Re changes in both steps with no bond between anions made or broken, so its mean needn't be the difference of the mean levels. A carrier counts as spread if under about half of it lies in a sphere of 15 atoms' volume. So small a cell can't hold a shallow, hydrogen-like state. A state with no unpaired electron is spin-restricted. Each method has its own state of each charge, which is the lowest that it found, except that one with a spread carrier has to be 0.7 eV lower to count, and one with a carrier trapped elsewhere 0.5 eV. Charges that weren't tried can be lower, as the film itself can trap further carriers. A bond is any contact within 0.45 Å of the covalent radii's sum that no third atom bridges at over 80°. Formation energies have the Fermi level at the method's own valence edge, and exchange atoms with hcp Re and Si. They leave out what the glass itself gained, where undoing the defect shows a gain. If the Re held all the change, its formal valence would be the charge plus 4. An atom's spin or share is that in its Voronoi cell.", "charges_tried": ["+2", "+1", "0", "−1"], "charges_left_out_as_too_large_for_the_cell": ["+3"], "site": "3 of 6", "place_angstrom": [5.82, 7.87, 2.92], "bonds_of_the_Si_that_was_there_in_r2scan": "O at 1.61, O at 1.62, O at 1.63, O at 1.64 Å", "the_host_cells_atoms_by_number_of_bonds_in_r2scan": {"O": {"2": 72}, "Si": {"4": 36}}, "structure_before_relaxing_made_from_the_r2scan_host": {"lattice_angstrom": [[11.573, 0.278, -0.173], [0.278, 11.647, -0.398], [-0.173, -0.398, 12.012]], "positions_angstrom": {"O1": [11.55, 1.8, 0.83], "O2": [6.22, 11.76, 7.34], "O3": [9.06, 4.94, 7.55], "O4": [9.46, 1.67, 4.5], "O5": [2.82, 9.29, 10.07], "O6": [7.83, 0.16, 9.58], "O7": [5.97, 9.45, 3.18], "O8": [5.04, 8.09, 9.3], "O9": [9.36, 8.62, 0.98], "O10": [10.92, 0.62, 6.37], "O11": [7.13, 5.08, 9.16], "O12": [0.29, 8.32, 0.13], "O13": [6.18, 2.17, 6.28], "O14": [11.46, 4.52, 8.47], "O15": [6.84, 6.25, 6.73], "O16": [9.42, 6.23, 2.07], "O17": [9.95, 2.42, 8.13], "O18": [7.97, 3.73, 5.26], "O19": [4.25, 6.67, 6.3], "O20": [4.4, 7.66, 2.12], "O21": [3.64, 11.32, 11.55], "O22": [7.16, 9.54, 8.37], "O23": [1.06, 10.72, 11.32], "O24": [9.03, 8.34, 3.58], "O25": [0.81, 1.28, 8.5], "O26": [10.84, 4.31, 1.14], "O27": [2.21, 3.88, 9.85], "O28": [11.27, 8.5, 5.04], "O29": [9.69, 3.98, 3.41], "O30": [7.28, 8.12, 10.61], "O31": [9.84, 0.25, 11.17], "O32": [7.1, 7.46, 2.0], "O33": [9.38, 9.54, 9.69], "O34": [6.67, 11.41, 4.75], "O35": [1.03, 6.26, 1.43], "O36": [5.77, 2.05, 1.22], "O37": [2.91, 9.65, 0.79], "O38": [0.55, 5.64, 10.83], "O39": [10.62, 11.47, 8.32], "O40": [3.7, 2.53, 2.79], "O41": [3.81, 9.52, 7.5], "O42": [4.88, 0.26, 3.14], "O43": [10.87, 10.9, 0.81], "O44": [11.3, 9.16, 2.58], "O45": [2.97, 0.24, 9.46], "O46": [2.83, 4.79, 7.46], "O47": [3.2, 2.32, 7.94], "O48": [2.83, 7.27, -0.07], "O49": [8.33, 0.5, 6.56], "O50": [5.54, 6.06, 10.92], "O51": [5.14, 8.74, -0.09], "O52": [2.07, 9.24, 5.57], "O53": [10.55, 3.68, 5.95], "O54": [6.18, 2.53, 3.71], "O55": [4.28, 10.4, 4.9], "O56": [2.76, 7.27, 8.41], "O57": [4.34, 1.89, 10.96], "O58": [8.51, 7.28, 8.47], "O59": [1.81, 7.33, 3.75], "O60": [1.57, 6.69, 6.22], "O61": [5.64, 11.17, 9.85], "O62": [9.91, 10.68, 4.3], "O63": [0.06, 3.0, 11.02], "O64": [4.72, 4.18, 9.17], "O65": [2.75, 4.99, 2.92], "O66": [5.87, 7.0, 4.3], "O67": [11.7, 5.56, 3.37], "O68": [1.82, 3.33, 1.11], "O69": [5.49, 4.56, 5.28], "O70": [2.43, 0.01, 6.89], "O71": [6.23, 3.59, 11.29], "O72": [4.28, 4.17, 0.85], "Si73": [10.28, 3.91, 7.55], "Si74": [9.55, 11.15, 9.48], "Si75": [2.54, 10.13, 11.44], "Si76": [1.23, 6.99, 0.02], "Si77": [10.85, 9.31, 1.02], "Si78": [2.36, 0.97, 8.18], "Si79": [3.82, 8.29, 0.74], "Si80": [5.73, 7.65, 10.69], "Si81": [1.28, 7.89, 5.18], "Si82": [9.57, 0.42, 5.51], "Si83": [10.37, 9.19, 3.91], "Si84": [8.11, 8.6, 9.3], "Si85": [7.85, 5.89, 7.96], "Si86": [3.59, 8.6, 8.82], "Si87": [5.63, 6.13, 5.65], "Si88": [6.75, 11.07, 8.69], "Si89": [8.7, 7.67, 2.13], "Si90": [5.91, 4.7, 10.13], "Si91": [0.65, 4.19, 10.08], "Si92": [2.87, 6.34, 7.09], "Si93": [5.47, 10.8, 3.89], "Si94": [10.89, 1.11, 7.92], "Si95": [3.24, 10.19, 6.12], "Si96": [6.72, 0.65, 6.44], "Si97": [4.03, 0.35, 10.66], "Si98": [0.32, 3.05, 0.6], "Si99": [9.45, 3.27, 4.8], "Si100": [10.43, 5.05, 2.49], "Si101": [5.29, 3.13, 0.09], "Si102": [1.47, 5.98, 2.95], "Si103": [3.26, 3.78, 8.63], "Si104": [3.12, 3.77, 1.92], "Si105": [5.14, 1.8, 2.71], "Si106": [6.44, 3.27, 5.12], "Si107": [11.2, 0.36, 0.21], "Re108": [5.82, 7.87, 2.92]}}, "gap_in_hse06_ev": 7.48, "gap_in_r2scan_ev": 6.37, "levels": [{"charges": "+2/+1", "above_valence_edge_in_hse06_ev": 1.08, "below_conduction_edge_in_hse06_ev": 6.4, "above_valence_edge_in_r2scan_ev": 0.43}, {"charges": "+1/0", "above_valence_edge_in_hse06_ev": 3.44, "below_conduction_edge_in_hse06_ev": 4.04, "above_valence_edge_in_r2scan_ev": 2.72}, {"charges": "0/−1", "above_valence_edge_in_hse06_ev": 5.59, "below_conduction_edge_in_hse06_ev": 1.88, "above_valence_edge_in_r2scan_ev": 4.71}], "vertical_levels": [{"from_charge": "+2", "to_charge": "+1", "above_valence_edge_in_hse06_ev": 2.29, "below_conduction_edge_in_hse06_ev": 5.19}, {"from_charge": "+1", "to_charge": "+2", "above_valence_edge_in_hse06_ev": -0.18, "below_conduction_edge_in_hse06_ev": 7.65, "notes_on_hse06": ["Here it lies within the valence band."]}, {"from_charge": "+1", "to_charge": "0", "above_valence_edge_in_hse06_ev": 4.84, "below_conduction_edge_in_hse06_ev": 2.64}, {"from_charge": "0", "to_charge": "+1", "above_valence_edge_in_hse06_ev": 1.81, "below_conduction_edge_in_hse06_ev": 5.67}, {"from_charge": "0", "to_charge": "−1", "above_valence_edge_in_hse06_ev": 6.7, "below_conduction_edge_in_hse06_ev": 0.78}, {"from_charge": "−1", "to_charge": "0", "above_valence_edge_in_hse06_ev": 4.57, "below_conduction_edge_in_hse06_ev": 2.9}], "u_by_charge_in_hse06_ev": {"+1": 2.36, "0": 2.16}, "states_in_hse06": [{"charge": "+2", "unpaired_electrons": 1, "carriers": "on or beside the defect", "lowest_of_the_charges_tried_at_fermi_levels": "below 1.08 eV", "formation_energy_in_r2scan_ev": 3.93, "correction_included_in_hse06_ev": 1.9, "bonds_of_the_added_Re": "O at 1.76, O at 1.76, O at 1.78, O at 1.78 Å", "atoms_with_most_spin": [{"atom": "Re108", "spin": 0.66}], "unpaired_electrons_tried_in_either_method": [1, 3], "starts": {"HSE06": 1, "r²SCAN": 10}, "largest_force_ev_per_angstrom": 0.016, "relaxed_positions_of_atoms_that_moved_over_0.15_angstrom": {"O7": [6.03, 9.61, 3.04], "O13": [6.4, 2.17, 6.36], "O18": [8.0, 3.84, 5.13], "O20": [4.14, 7.82, 2.17], "O29": [9.81, 3.81, 3.34], "O49": [8.35, 0.3, 6.61], "O55": [4.3, 10.21, 4.84], "O69": [5.5, 4.49, 5.41], "O70": [2.57, 0.03, 6.8], "Si75": [2.45, 10.23, 11.35], "Si79": [3.67, 8.36, 0.58], "Si87": [5.63, 6.01, 5.9], "Si89": [8.86, 7.62, 2.12], "Si93": [5.4, 10.94, 3.93]}}, {"charge": "+1", "unpaired_electrons": 2, "carriers": "on or beside the defect", "lowest_of_the_charges_tried_at_fermi_levels": "above 1.08 eV and below 3.44 eV", "formation_energy_in_r2scan_ev": 4.37, "correction_included_in_hse06_ev": 0.55, "bonds_of_the_added_Re": "O at 1.80, O at 1.82, O at 1.83, O at 1.85 Å", "atoms_with_most_spin": [{"atom": "Re108", "spin": 1.37}, {"atom": "O7", "spin": 0.17, "from_the_added_atom_angstrom": 1.8, "bonds": "Si at 1.64, Re at 1.83 Å"}, {"atom": "O20", "spin": 0.14, "from_the_added_atom_angstrom": 1.8, "bonds": "Si at 1.66, Re at 1.85 Å"}, {"atom": "O32", "spin": 0.13, "from_the_added_atom_angstrom": 1.8, "bonds": "Si at 1.66, Re at 1.82 Å"}], "other_minima": [{"uncorrected_energy_over_this_in_hse06_ev": 0.34, "unpaired_electrons": 0}], "unpaired_electrons_tried_in_either_method": [0, 2], "starts": {"HSE06": 2, "r²SCAN": 13}, "largest_force_ev_per_angstrom": 0.032, "relaxed_positions_of_atoms_that_moved_over_0.15_angstrom": {"O7": [5.99, 9.56, 3.0], "O11": [7.2, 5.03, 9.31], "O13": [6.37, 2.11, 6.36], "O15": [6.84, 6.21, 6.94], "O20": [4.12, 7.8, 2.13], "O23": [1.0, 10.84, 11.23], "O32": [7.19, 7.39, 1.87], "O37": [2.8, 9.73, 0.69], "O49": [8.36, 0.29, 6.56], "O55": [4.29, 10.23, 4.84], "O58": [8.58, 7.23, 8.61], "O66": [5.95, 6.81, 4.49], "O69": [5.47, 4.45, 5.53], "O70": [2.56, 0.04, 6.81], "Si75": [2.47, 10.23, 11.35], "Si79": [3.68, 8.39, 0.64], "Si85": [7.92, 5.84, 8.12], "Si87": [5.63, 6.0, 5.92]}}, {"charge": "0", "unpaired_electrons": 3, "carriers": "on or beside the defect", "lowest_of_the_charges_tried_at_fermi_levels": "above 3.44 eV and below 5.59 eV", "formation_energy_in_r2scan_ev": 7.08, "bonds_of_the_added_Re": "O at 1.89, O at 1.90, O at 1.90, O at 1.90 Å", "atoms_with_most_spin": [{"atom": "Re108", "spin": 2.26}, {"atom": "O7", "spin": 0.18, "from_the_added_atom_angstrom": 1.9, "bonds": "Si at 1.60, Re at 1.90 Å"}, {"atom": "O32", "spin": 0.17, "from_the_added_atom_angstrom": 1.9, "bonds": "Si at 1.61, Re at 1.89 Å"}, {"atom": "O66", "spin": 0.16, "from_the_added_atom_angstrom": 1.9, "bonds": "Si at 1.62, Re at 1.90 Å"}], "other_minima": [{"uncorrected_energy_over_this_in_hse06_ev": 0.1, "unpaired_electrons": 1}], "unpaired_electrons_tried_in_either_method": [1, 3], "starts": {"HSE06": 2, "r²SCAN": 14}, "largest_force_ev_per_angstrom": 0.026, "relaxed_positions_of_atoms_that_moved_over_0.15_angstrom": {"O2": [6.25, 11.5, 7.22], "O3": [9.1, 4.88, 7.68], "O5": [2.69, 9.4, 9.93], "O7": [5.67, 9.54, 2.77], "O11": [7.2, 4.99, 9.34], "O12": [0.11, 8.25, 0.06], "O13": [6.13, 1.87, 6.15], "O15": [6.86, 6.21, 7.0], "O16": [9.57, 6.32, 2.07], "O18": [7.98, 3.58, 5.45], "O20": [3.92, 7.76, 2.05], "O21": [3.56, 11.37, 11.43], "O23": [0.94, 10.85, 11.16], "O29": [9.59, 4.13, 3.54], "O32": [7.16, 7.27, 2.08], "O34": [6.73, 11.1, 4.64], "O37": [2.7, 9.76, 0.63], "O42": [4.89, 0.41, 3.23], "O45": [3.08, 0.27, 9.33], "O48": [2.66, 7.38, -0.27], "O49": [8.35, 0.39, 6.44], "O50": [5.42, 6.11, 10.84], "O51": [4.99, 8.74, -0.09], "O54": [6.2, 2.72, 3.71], "O58": [8.59, 7.19, 8.7], "O62": [10.01, 10.73, 4.17], "O66": [6.15, 6.58, 4.46], "O68": [1.71, 3.3, 1.28], "O69": [5.49, 4.37, 5.69], "O72": [4.14, 4.12, 0.79], "Si75": [2.41, 10.24, 11.28], "Si79": [3.57, 8.4, 0.61], "Si85": [7.92, 5.82, 8.16], "Si87": [5.71, 5.96, 5.89], "Si96": [6.74, 0.39, 6.31], "Si106": [6.44, 3.15, 5.24], "Re108": [5.56, 7.66, 3.01]}}, {"charge": "−1", "unpaired_electrons": 2, "carriers": "on or beside the defect", "lowest_of_the_charges_tried_at_fermi_levels": "above 5.59 eV", "formation_energy_in_r2scan_ev": 11.79, "correction_included_in_hse06_ev": 0.29, "bonds_of_the_added_Re": "O at 1.93, O at 1.94, O at 1.95, O at 1.97 Å", "atoms_with_most_spin": [{"atom": "Re108", "spin": 1.57}, {"atom": "O32", "spin": 0.11, "from_the_added_atom_angstrom": 1.9, "bonds": "Si at 1.56, Re at 1.93 Å"}, {"atom": "O7", "spin": 0.1, "from_the_added_atom_angstrom": 2.0, "bonds": "Si at 1.58, Re at 1.97 Å"}], "other_minima": [{"uncorrected_energy_over_this_in_hse06_ev": 0.0, "unpaired_electrons": 4}, {"uncorrected_energy_over_this_in_hse06_ev": 0.15, "unpaired_electrons": 0}], "unpaired_electrons_tried_in_either_method": [0, 2, 4], "starts": {"HSE06": 3, "r²SCAN": 16}, "largest_force_ev_per_angstrom": 0.023, "relaxed_positions_of_atoms_that_moved_over_0.15_angstrom": {"O2": [6.3, 11.45, 7.14], "O3": [9.08, 4.87, 7.7], "O4": [9.59, 1.77, 4.45], "O5": [2.7, 9.45, 9.88], "O6": [7.83, 0.09, 9.43], "O7": [5.63, 9.58, 2.58], "O8": [4.99, 8.26, 9.34], "O9": [9.27, 8.74, 1.07], "O12": [0.11, 8.24, 0.07], "O13": [6.11, 1.75, 6.01], "O15": [6.88, 6.23, 6.91], "O16": [9.65, 6.4, 2.09], "O18": [7.96, 3.53, 5.5], "O20": [3.78, 7.89, 2.17], "O21": [3.61, 11.38, 11.4], "O22": [7.22, 9.39, 8.38], "O23": [0.97, 10.92, 11.12], "O24": [9.12, 8.42, 3.68], "O26": [10.68, 4.22, 1.25], "O28": [11.35, 8.64, 5.06], "O29": [9.52, 4.24, 3.59], "O32": [7.22, 7.33, 2.22], "O34": [6.85, 10.96, 4.57], "O37": [2.68, 9.81, 0.6], "O42": [5.04, 0.46, 3.25], "O45": [3.11, 0.3, 9.31], "O46": [2.7, 4.87, 7.6], "O48": [2.67, 7.41, -0.22], "O49": [8.38, 0.39, 6.37], "O50": [5.41, 6.14, 10.83], "O51": [4.96, 8.76, -0.06], "O52": [2.18, 9.27, 5.44], "O54": [6.16, 2.86, 3.68], "O55": [4.36, 10.48, 4.8], "O57": [4.51, 1.86, 10.89], "O58": [8.56, 7.17, 8.71], "O62": [10.11, 10.81, 4.09], "O66": [6.0, 6.32, 4.35], "O67": [11.79, 5.43, 3.36], "O68": [1.68, 3.3, 1.27], "O69": [5.48, 4.27, 5.87], "O71": [6.17, 3.71, 11.37], "O72": [4.11, 4.09, 0.73], "Si75": [2.43, 10.28, 11.25], "Si79": [3.56, 8.44, 0.7], "Si80": [5.61, 7.73, 10.73], "Si82": [9.68, 0.46, 5.4], "Si85": [7.88, 5.83, 8.11], "Si87": [5.68, 5.89, 5.85], "Si88": [6.79, 10.93, 8.57], "Si93": [5.51, 10.71, 3.67], "Si95": [3.33, 10.24, 6.0], "Si96": [6.78, 0.3, 6.21], "Si98": [0.2, 3.03, 0.7], "Si105": [5.19, 1.96, 2.76], "Si106": [6.42, 3.13, 5.25], "Re108": [5.51, 7.66, 3.03]}}], "notes_on_the_results": {"warnings": ["HSE06 often shares a hole between two O in silica, as at five of our six sites of Al there, where spin resonance finds it on one."]}}